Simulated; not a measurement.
{"formula": "Li2HfF6", "space_group": "P-31m", "property": "dielectric response", "method": {"name": "r²SCAN perturbation theory, at 0 K", "program": "dft", "known_error": "In our tests against measurements, in r²SCAN, electronic permittivities under 5, in transition metals' compounds, were typically 10% off (4 crystals), and static ones under 20 were 4% off (85, mostly measured at room temperature)."}, "notes": ["The indices and the reflectance, at normal incidence, hold well below the gap and above the vibrations, and the polarisability is by Clausius and Mossotti's relation. A single permittivity is a mean over directions, and the single index and the reflectance follow from the mean electronic permittivity. The principal indices are listed lowest first, and the birefringence is their spread.", "Tensors have x along a and y in the plane of a and b, and a Born tensor is that of the atom at its site's listed position, with a row for each direction of the field.", "The listed frequencies are harmonic, at Γ and transverse, with each degenerate set given once. Stability away from Γ wasn't calculated.", "The values leave out spin–orbit coupling.", "The remaining notes are on the crystal's structure and ground state.", "The gap of a halide in r²SCAN is typically 25 to 35% too narrow, by our tests."], "caution": "The crystal's structure or ground state is in some doubt; see the notes after the results.", "values": {"static_permittivity": 8.52, "electronic_permittivity": 2.23, "ionic_permittivity": 6.29, "refractive_index": 1.49, "principal_refractive_indices": [1.49, 1.49, 1.498], "birefringence": 0.007, "reflectance_below_the_gap": 0.039, "electronic_polarisability_Å3_per_formula_unit": 6.78, "static_permittivity_tensor": [[7.89, 0, 0], [0, 7.89, 0], [0, 0, 9.78]], "electronic_permittivity_tensor": [[2.22, 0, 0], [0, 2.22, 0], [0, 0, 2.24]], "born_charges_e": [{"site": "Li", "mean": 1.18, "tensor": [[1.15, 0, 0], [0, 1.15, 0], [0, 0, 1.23]]}, {"site": "Hf", "mean": 4.5, "tensor": [[4.49, 0, 0], [0, 4.49, 0], [0, 0, 4.53]]}, {"site": "F", "mean": -1.14, "tensor": [[-1.47, 0, 0.56], [0, -0.79, 0], [0.54, 0, -1.16]]}], "infrared_active_frequencies_cm-1": [157, 169, 238, 320, 349, 440, 469], "permittivity_that_each_adds": [1.4, 1.44, 0.06, 1.72, 1.02, 0.57, 0.1], "other_optical_frequencies_cm-1": [171, 208, 258, 272, 284, 306, 396, 498, 591], "highest_polar_longitudinal_frequency_cm-1": 607}, "structure": {"cell": {"a": 4.942, "c": 4.62}, "sites": [["Li", "2c", "1/3", "2/3", 0], ["Hf", "1b", 0, 0, 0.5], ["F", "6k", 0.3293, 0, 0.2442]], "relaxed_in": "r²SCAN", "starting_structure": "a measured one from the Crystallography Open Database"}, "ground_state": {"method": "r²SCAN", "program": "dft", "energy_above_hull_meV_per_atom": 0, "magnetic_order": "none"}, "notes_on_the_results": {"notes": ["Of the 6.29 that the ions add to the mean permittivity, 1.72 comes from the vibration at 320 cm⁻¹ (kinetic energy 93% Li), 1.44 from that at 169 cm⁻¹ (77% F and 23% Hf) and 1.40 from that at 157 cm⁻¹ (75% F and 25% Hf). The polar vibrations' mean frequency, weighted by what each adds and taken over inverse squares, is 215 cm⁻¹.", "The lowest optical vibration's kinetic energy is 75% F and 25% Hf, and the highest one's 100% F.", "The structure's symmetry forbids piezoelectricity.", "The remaining notes are on the crystal's structure and ground state.", "Learned potentials relaxed some other structures of this formula and put them higher, and DFT didn't calculate them, so one may still be lower."]}, "run_times": {"this_property": ["r²SCAN DFPT Γ-point phonons, permittivity and Born charges with their ground state (9 atoms, 5×5×5 k-mesh, further k-points of its own for the field's response): 13 s on 16 vCPUs (Intel Xeon)."]}}